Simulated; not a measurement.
{"step": "CH3C(CH3)CH3* → CH3C(CH2)CH3* + H*", "face": "Ru(0001)", "about": "Part of a network of reactions for the thermal atomic layer deposition of Ru on itself. The slab was cut from the crystal at rev-vdW-DF2's lattice (a = 2.711, c = 4.276 Å), and is 6.4 Å thick, with its lowest 50% of atoms held. In rev-vdW-DF2's tests of this slab with Cl, CO and an adatom, a finer k-mesh than the energies' moved an energy of adsorption by up to 0.01 eV (0.5%), a wider cell (where the site was the same) by 0.01 eV (0.6%), and more held layers by 0.07 eV (3.3%), where the percentages are of those energies' mean size.", "method": "Plane-wave PAW DFT in our DFT code. rev-vdW-DF2 made the structures and vibrations, from starts that learned potentials proposed, and r²SCAN+rVV10, optB88-vdW and RPBE are single points on those structures. optB88-vdW is close kin to rev-vdW-DF2, so their agreement shows little, and RPBE has no dispersion, so it binds large fragments too weakly. A star marks what is adsorbed. Each fragment is alone in its cell on a clean face, where a film that grows is crowded and rough. Energies are electronic, with no zero-point energy unless they say so. The slab is Ru64, with its lowest 32 atoms held, in a cell of 1.02 nm² by 22.5 Å, with a dipole correction. Its k-mesh is 2×2 shifted for structures and 3×3 shifted for energies, which are extrapolated from a Gaussian smearing of 0.2 eV. Each energy had a search for lower electronic states. rev-vdW-DF2's also tested for a magnet, and the other methods have spin only where it found one. Wavenumbers are with the slab held still, so by the reduced mass the stretch of a bond to one of its atoms is too low, by up to about half where that atom is much the lighter. Reactants and products are each at their lowest found, and apart, from runs that aren't among those timed here. Atoms count as bonded within 1.22 times the sum of their covalent radii plus 0.1 Å, and hollows of different stacking aren't told apart.", "search": "The learned potential PET-MAD began 18 scans and 40 guesses with the bonds half made, and refined the lowest, which it also tried at 24 other places. DFT tried 2 of the lowest paths, and a lower one may exist. Moves between sites and conformers are taken to be faster than the step. One calculator jumped between all these structures, which is the likely cause of any warning on its trajectory's energy.", "known_errors": ["Against 15 barriers of small molecules on Ru, Rh, Ir and NiAl, derived from measurements (three are those of functionals that match molecular beams, one of them RPBE), the mean absolute error was 0.41 eV (46% of the mean size) in rev-vdW-DF2, 0.50 (55%) in r²SCAN+rVV10, 0.35 (39%) in optB88-vdW and 0.16 (18%) in RPBE. On average rev-vdW-DF2 put the 7 from the gas 0.56 eV (77%) too low, the 5 splittings on the surface 0.29 eV (31%) too low and the 3 recombinations 0.28 eV (22%) too high. In rev-vdW-DF2, 29 differences between them of over 0.2 eV (0.87 on average) were 58% off, and 86% had the right sign. So rev-vdW-DF2 missed our pass mark (0.2 eV and 25%, with differences under 50% off and 85% right in sign). RPBE met it. Trends between faces are barely tested. No measured case had a halogen, a precursor or a large ligand, or was on Mo or a silicide.", "A random 162 steps were searched again on PET-MAD alone, about three times as hard and from another seed. In rev-vdW-DF2 its top was over 0.1 eV lower (about 14% of a typical barrier) in 24, and that much higher in 11. Only 10 of the lower ones were converged saddles that lead to the products, and those were at most 0.5 eV lower.", "As a test of the program alone, VASP made r²SCAN+rVV10 single points on the same structures for 1099 steps of smaller fragments without spin. Its barriers differed from our DFT code's by a mean 0.004 eV (0.6% of their mean size), and by at most 0.03."], "outcome": "The top is a saddle that was converged on DFT's forces, with a negative curvature along its mode. DFT relaxations from its two sides gave the structures before and after it. Those could stop at 0.05 eV/Å, so either may be a shelf and no true minimum. The saddle's mode hardly changes the reacting C–H distance, so it's mainly another motion, such as a turn, a slide or an approach to the slab.", "top_above_the_reactants_eV": {"rev-vdW-DF2": 0.37, "r²SCAN+rVV10": 0.37, "optB88-vdW": 0.41, "RPBE": 0.38, "range": "0.04 eV, 10% of their mean size (0.04 eV without RPBE)"}, "reaction_energy_eV": {"rev-vdW-DF2": -0.81, "r²SCAN+rVV10": -0.9, "optB88-vdW": -0.64, "RPBE": -0.71, "range": "0.26 eV, 34% of their mean size (0.26 eV without RPBE)", "signs": "agree"}, "rates": {"about": "By transition-state theory, at kT/h over the highest in free energy of the top and the two sides, with no tunnelling, diffusion or count of equivalent paths. Where two fragments meet, a constant is per site, and is to be multiplied by both coverages. The adsorbate's atoms vibrate harmonically on a rigid slab, with imaginary modes and those under 50 cm⁻¹ raised to that, which understates the entropy of what is loosely bound.", "°C": [200, 300, 400], "forward": {"rev-vdW-DF2_zero_point_change_to_the_top_eV": -0.05, "rev-vdW-DF2_prefactor_over_the_top_at_300_°C_per_s": "5.4e+12", "log10_rate_constant_per_s": {"rev-vdW-DF2": [9.2, 9.9, 10.3], "r²SCAN+rVV10": [9.2, 9.9, 10.3], "optB88-vdW": [8.9, 9.6, 10.1], "RPBE": [9.1, 9.8, 10.3], "range": [0.3, 0.3, 0.2], "range_without_RPBE": [0.3, 0.3, 0.2]}}, "backward": {"rev-vdW-DF2_zero_point_change_to_the_top_eV": 0.09, "rev-vdW-DF2_prefactor_over_the_top_at_300_°C_per_s": "2.5e+13", "log10_rate_constant_per_s": {"rev-vdW-DF2": [-0.1, 2.3, 4.0], "r²SCAN+rVV10": [-1.1, 1.5, 3.3], "optB88-vdW": [1.3, 3.5, 5.0], "RPBE": [0.8, 3.1, 4.6], "range": [2.4, 2.0, 1.7], "range_without_RPBE": [2.4, 2.0, 1.7]}}}, "in_rev-vdW-DF2": {"apart": {"CH3C(CH3)CH3*": "C to 1 Ru", "CH3C(CH2)CH3*": "C to 3 Ru; H to 1 Ru (×2); C to 1 Ru", "H*": "H to 3 Ru"}, "along_the_path": {"before": {"eV_against_the_top_on_the_structures_mesh": -0.37, "parting_C1–H2_Å": 1.1, "bonded": "C to 1 Ru"}, "top": {"eV_against_the_top_on_the_structures_mesh": 0.0, "parting_C1–H2_Å": 1.16, "bonded": "C to 1 Ru"}, "after": {"eV_against_the_top_on_the_structures_mesh": -0.37, "parting_C1–H2_Å": 2.12, "bonded": "C to 1 Ru (×2); H to 3 Ru"}}, "at_the_top": {"bonds_to_the_slab_Å": {"C5–Ru(s)": [2.17]}, "own_bonds_Å": {"C1–H2": 1.16, "C1–C5": 1.51, "C5–C6": 1.52, "C5–C10": 1.52}, "bader_charge_e": -0.13, "bader_charges_e": {"C1": -0.05, "C5": -0.1, "C6": -0.01, "C10": -0.01}, "work_function_eV": {"clean": 5.3, "with_it": 4.31}, "d_band_centre_of_the_bonded_atoms_when_clean_eV": -1.46, "largest_move_of_a_slab_atom_Å": 0.2, "wavenumbers_cm-1": "170i 69 74 81 161 203 210 321 342 371 399 442 737 901 904 910 950 953 1051 1164 1194 1311 1323 1324 1344 1359 1379 1391 1442 1455 2194 2638 2641 2860 2864 2944 2961 2967 3019", "structure_Å": "C1 0.00 0.00 2.67; H2 -0.65 -0.33 1.76; H3 0.20 -0.95 3.19; H4 -0.70 0.63 3.24; C5 1.26 0.72 2.25; C6 2.54 0.02 2.67; H7 2.76 0.22 3.75; H8 3.45 0.43 2.16; H9 2.50 -1.07 2.53; C10 1.28 2.18 2.67; H11 0.32 2.69 2.51; H12 2.09 2.78 2.16; H13 1.55 2.28 3.74; Ru(s) 0.66 0.38 0.18"}}, "run_times": ["a search for a fragment's poses with the learned potential PET-MAD (77 atoms): 302 s on 16 vCPUs (AMD EPYC).", "a search for a step's saddles with the learned potential PET-MAD (77 atoms): 431 s on 16 vCPUs (AMD EPYC).", "rev-vdW-DF2 search for a saddle and its ends in our DFT code, with the learned potential PET-MAD choosing the steps (77 atoms): 459 s on 16 vCPUs (AMD EPYC).", "rev-vdW-DF2 relaxation of a slab in our DFT code (64 atoms): 29 s on 16 vCPUs (AMD EPYC).", "rev-vdW-DF2 single point on a slab in our DFT code, with a search for lower electronic states, 3 runs (64 to 77 atoms): 16 to 310 s each on 16 vCPUs (AMD EPYC).", "r²SCAN+rVV10 single point on a slab in our DFT code, with a search for lower electronic states, 2 runs (64 to 77 atoms): 130 to 144 s each on 16 vCPUs (AMD EPYC).", "optB88-vdW single point on a slab in our DFT code, with a search for lower electronic states, 2 runs (64 to 77 atoms): 32 to 40 s each on 16 vCPUs (AMD EPYC).", "RPBE single point on a slab in our DFT code, with a search for lower electronic states, 2 runs (64 to 77 atoms): 24 to 38 s each on 16 vCPUs (AMD EPYC).", "rev-vdW-DF2 force constants of an adsorbate by finite differences in our DFT code, 3 runs (77 atoms): 279 to 327 s each on 16 vCPUs (AMD EPYC)."]}